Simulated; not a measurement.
{"formula": "ZrIr2Si2", "space_group": "P4/nmm", "property": "Mössbauer parameters", "of": {"nucleus": "193Ir"}, "method": {"name": "r²SCAN", "program": "dft", "known_error": "These runs use's own PAW data, which differ from the ground state's."}, "notes": ["Spin–orbit coupling is left out, which can move the gradients at and beside Ir. In our tests it moved some heavy elements' by next to nothing, and Bi's in Bi₂Se₃ by over half."], "structure": {"origin_choice": 2, "cell": {"a": 4.025, "c": 9.701}, "sites": [["Zr", "2c", 0.25, 0.25, 0.2509], ["Ir", "2a", 0.75, 0.25, 0], ["Ir", "2c", 0.25, 0.25, 0.6289], ["Si", "2b", 0.75, 0.25, 0.5], ["Si", "2c", 0.25, 0.25, 0.8656]], "relaxed_in": "r²SCAN", "starting_structure": "a calculated one, made by putting other elements into a structure from the Materials Project or the Crystallography Open Database and relaxing it with the learned potential PET-OMat"}, "values": {"sites": {"Ir1": {"isomer_shift_mm_per_s": -0.02, "quadrupole_splitting_mm_per_s": 0.25, "Vzz_1e21_V_per_m2": 1.61, "asymmetry": 0, "Vzz_axis": "along c"}, "Ir2": {"isomer_shift_mm_per_s": 1.39, "quadrupole_splitting_mm_per_s": 0.75, "Vzz_1e21_V_per_m2": 4.84, "asymmetry": 0, "Vzz_axis": "along c (towards a neighbouring Si)"}}, "mean_isomer_shift_mm_per_s": 0.68}, "ground_state": {"method": "r²SCAN", "program": "dft", "energy_above_hull_meV_per_atom": 11, "magnetic_order": "none"}, "notes_on_the_results": {"notes": ["The parameters are for atoms at rest. Velocities are for the γ ray of 73 keV. The splitting has the sign of eQVzz, for the ground level's tabulated quadrupole moment Q of +751 mb (Stone, IAEA, INDC(NDS)-0833, 2021). A site's number counts its element's sites in the structure's order.", "By Löwdin's projections in the DFT code, Ir1's d orbitals hold 8.09 electrons, and dxy + dx²−y² − (dxz + dyz)/2 − dz² is −0.15, with z along the axis of Vzz; Ir2's d orbitals hold 8.17 electrons, and dxy + dx²−y² − (dxz + dyz)/2 − dz² is −0.01, with z along the axis of Vzz. These counts move charge from anions to cations, so they compare only between sites with like neighbours, and to about 0.03 electron. A positive imbalance makes Vzz more positive, but uneven p orbitals, which aren't counted, often outweigh it.", "The isomer shift is against Ir metal, from the density at the nucleus by a straight line that is fitted to the measured shifts of 7 sites. So few sites make the known error itself unsure, and five of them are complex ions, which we calculated in salts of our own choice."]}, "run_times": {"this_property": ["r²SCAN single point with electric field gradients (10 atoms, 2,400 k-points): 51 s on 4 vCPUs (Intel Xeon).", "r²SCAN single point with electric field gradients on a coarser k-mesh as a check (10 atoms, 1,210 k-points): 53 s on 4 vCPUs (Intel Xeon).", "r²SCAN single point (10 atoms, 576 k-points): 24 s on 4 vCPUs (AMD EPYC).", "Together these used 8.5 vCPU-minutes."]}}